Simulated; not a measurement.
{"formula": "Zr3Zn3N", "space_group": "Fd-3m", "property": "barrier to an atom's migration", "of": {"atom": "Zn", "mechanism": "vacancy", "path": "the easiest"}, "method": {"name": "r²SCAN in a supercell, on paths from nudged elastic bands in the learned potential PET-MAD", "program": "The DFT code, with UPET 0.3.1 and ASE 3.30 for the paths", "known_error": "For vacancies in eight pure metals in our tests, plain r²SCAN missed measured barriers by 0.12 eV on average."}, "notes": ["The barrier is the least energy, above the lowest form of one isolated vacancy, at which the hops that were found join into an endless path. The energy to make the vacancy, its binding to other defects, and zero-point motion are left out.", "The supercell has 112 atoms and repeats every 12.1 Å, with the crystal's lattice held. The vacancy is neutral, since the crystal is a metal.", "The potential's own figures and the size corrections come from structures that the learned potential PET-MAD relaxed and DFT didn't. The potential was trained on r²SCAN.", "Only hops between Zn's own sites were tried, though in an alloy a path through another element's may be lower.", "Each energy has its own size correction, for the strain between the defect and its periodic copies, which the potential finds in a cell of 224 atoms.", "An element's sites are numbered in the order in which the structure lists them.", "The search follows a limited number of forms and hops, and can miss a lower path.", "Fixed settings of the search for hops, unless a run says otherwise: BFGS relaxes the defect's forms to 0.015 eV/Å or for 150 steps, whichever comes first. Each hop is first relaxed halfway along, in up to 5 of the roomiest ways past the atoms in between. Only hops that may bear on a barrier, and a few more, get a band, by one of those ways. Another way gets one only if its middle lies below that band's top, so a lower way can be missed. A band starts with 5 to 9 images between its ends, and has springs of 1 eV/Å² and the improved tangent. FIRE moves it to 0.3 eV/Å or for 25 steps, and then, with its top image climbing and looser limits for the others, to 0.04 eV/Å or for 80 steps. A band that passes a resting place is split there. A top image that hasn't settled is then moved on its own, by BFGS. A hop is given up if its ends relax to other places, if over 0.12 eV/Å is left on its top image, or if an atom jumps over 2.2 Å between images. In a larger cell BFGS relaxes each form and saddle to 0.01 eV/Å or for 110 steps, with a saddle kept from moving along its band. Any band still running 120 minutes into the search is stopped, and so is any relaxation at 180 minutes.", "Fixed settings of DFT's correction of a hop: it takes up to 10 quasi-Newton steps, which start from the potential's force constants and move no atom over 0.2 Å. They end once the next is predicted to change the energy by under 0.02 eV, or 0.06 after the last that is allowed, and that change is added. A saddle whose first forces reach 0.15 eV/Å (rms) is also tested by a step off it, if any step is left."], "structure": {"origin_choice": 2, "cell": {"a": 12.081}, "sites": [["Zr", "48f", 0.4377, 0.125, 0.125], ["Zn", "16c", 0, 0, 0], ["Zn", "32e", 0.2051, 0.2051, 0.2051], ["N", "16d", 0.5, 0.5, 0.5]], "relaxed_in": "r²SCAN", "starting_structure": "a calculated one from the Materials Project"}, "values": {"barrier_eV": 0.78, "path_crosses_the_crystal": "in all three directions", "hops_calculated_in_DFT": [{"between": "Zn2 and Zn1", "length_Å": 2.59, "saddle_above_the_lowest_form_eV": 0.78}], "energy_above_the_lowest_form_eV": {"Zn2": 0.0, "Zn1": 0.13}, "neighbours_of_the_moving_atom": {"at_the_limiting_saddle": "3 Zr at 2.73 to 2.91 Å, 2 more Zr at 3.64 Å, 2 N at 3.70 Å, 2 Zn at 2.48 Å and 5 more Zn at 3.20 to 3.37 Å", "nearest_other_atom_there": "Zr at 3.91 Å", "nearest_Zr_there_had_they_not_moved": "2.63 to 2.81 Å", "nearest_Zr_when_it_is_on_its_lattice_site": "6 at 3.11 Å"}, "size_correction_in_the_barrier_eV": 0.0, "by_the_learned_potential_alone": {"barrier_eV": 0.71, "energies_along_the_limiting_hop_without_size_correction_eV": [0.02, 0.19, 0.53, 0.72, 0.55, 0.21, 0.0], "limiting_hop_bows_by_Å": 0.0}}, "ground_state": {"method": "r²SCAN", "program": "dft", "energy_above_hull_meV_per_atom": 0, "magnetic_order": "none"}, "notes_on_the_results": {"notes": ["As the potential relaxes it, without DFT, the vacancy is lowest at Zn1. It is 0.02 eV higher at Zn2.", "On the potential's vacancy and saddle, r²SCAN found forces of 0.06 eV/Å (rms). Relaxing them in r²SCAN moved atoms by up to 0.06 Å. That took 1 step for the vacancy and 1 step for the saddle.", "Of 2 candidate hops, the potential has a finished band for each. With no correction for the cell's size, it has the limiting hop's top at 0.72 eV. The lowest hop that this calculation left to the potential is one from Zn2 to Zn2, of 2.74 Å along ⟨110⟩, with its top at 1.17 eV.", "In the supercell the potential has 0.72 eV for the saddle that limits its own easiest path, and on the same structures, with no atom moved, a second potential, PET-OMat, has 0.65 eV."]}, "run_times": {"this_property": ["The learned potential PET-MAD, relaxations and nudged elastic bands for a vacancy's hops, then single points of the smaller cell in PET-OMat (111 atoms, at least 2 paths, minima and saddles relaxed again with 223 atoms): 96 s on 16 vCPUs (Intel Xeon).", "The learned potential PET-MAD, finite-difference Hessian to precondition DFT's steps, 3 runs (111 atoms): 1.9 to 2.1 min each on 4 vCPUs (Intel Xeon), summing to 6.1 min.", "r²SCAN single point, 6 runs (111 atoms, 32 k-points): 66 s to 3.4 min each on 16 vCPUs (AMD EPYC), summing to 13 min.", "Together these used 4.4 vCPU-hours."]}}